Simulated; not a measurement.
{"formula": "ZnGaVO4", "space_group": "C2/m", "property": "electronic permittivity and Born charges", "method": {"name": "HSE06 perturbation theory, with the ions held, on the structure from r²SCAN+U (U = 1 eV on V), in its magnetic order", "program": "dft", "known_error": "In our tests of HSE06 on 15 magnetic insulators, beside four in which it gave no value or didn't finish, the electronic permittivity was typically 6% from the measured one, and no crystal's mean error was much over 10%, except in two compounds of Eu, whose values were 20 and 51% too high."}, "notes": ["The indices and the reflectance, at normal incidence, hold well below the gap and above the vibrations, and the polarisability is by Clausius and Mossotti's relation. A single permittivity is a mean over directions, and the single index and the reflectance follow from the mean electronic permittivity. The principal indices are listed lowest first, and the birefringence is their spread.", "Tensors have x along a and y in the plane of a and b, and a Born tensor is that of the atom at its site's listed position, with a row for each direction of the field. An element's sites are numbered in the structure's order.", "The structure's stability wasn't tested in HSE06.", "The remaining notes are on the crystal's structure and ground state.", "In our tests on oxides, the gap in r²SCAN with a U missed measured ones by 0.5 eV on average, and was about as often too wide as too narrow.", "r²SCAN+U can choose the wrong magnetic order, or give one to a crystal that really has none.", "With a U, an order of the d orbitals can distort a crystal far more than it really does."], "caution": "Some of these results are doubtful; see the notes after them.", "values": {"electronic_permittivity": 4.02, "refractive_index": 2.01, "principal_refractive_indices": [1.977, 1.981, 2.058], "birefringence": 0.081, "reflectance_below_the_gap": 0.112, "electronic_polarisability_Å3_per_formula_unit": 8.83, "electronic_permittivity_tensor": [[3.91, 0, -0.01], [0, 4.23, 0], [-0.01, 0, 3.92]], "born_charges_e": [{"site": "Zn", "mean": 2.31, "tensor": [[2.33, 0, -0.04], [0, 2.25, 0], [-0.05, 0, 2.35]]}, {"site": "Ga1", "mean": 3.14, "tensor": [[3.86, 0, -0.28], [0, 2.85, 0], [-0.38, 0, 2.72]]}, {"site": "Ga2", "mean": 3.15, "tensor": [[2.66, 0, 0.08], [0, 2.84, 0], [0.15, 0, 3.94]]}, {"site": "V", "mean": 3.19, "tensor": [[2.86, 0.46, 0.04], [0.52, 4.06, 0.21], [0.03, 0.23, 2.64]]}, {"site": "O1", "mean": -2.2, "tensor": [[-2.12, 0, 0.26], [0, -2.39, 0], [0.25, 0, -2.08]]}, {"site": "O2", "mean": -2.23, "tensor": [[-2.03, 0, 0.19], [0, -2.48, 0], [0.18, 0, -2.19]]}, {"site": "O3", "mean": -2.11, "tensor": [[-2.15, 0.12, -0.17], [0.1, -2.14, 0.1], [-0.15, 0.09, -2.02]]}]}, "structure": {"cell": {"a": 10.323, "b": 5.893, "c": 5.875, "beta": 124.44}, "sites": [["Zn", "4i", 0.3759, 0, 0.6259], ["Ga", "2a", 0, 0, 0], ["Ga", "2c", 0, 0, 0.5], ["V", "4e", 0.25, 0.25, 0], ["O", "4i", 0.2347, 0, 0.7538], ["O", "4i", 0.2376, 0, 0.2171], ["O", "8j", 0.0087, 0.2259, 0.7594]], "relaxed_in": "r²SCAN+U (U = 1 eV on V)", "starting_structure": "a calculated one from the Alexandria database"}, "ground_state": {"method": "r²SCAN+U", "program": "dft", "energy_above_hull_meV_per_atom": 16, "magnetic_order": "antiferromagnetic"}, "notes_on_the_results": {"notes": ["Where the gap without exact exchange is narrow or closed, as it is here, HSE06's electronic permittivity can be far off.", "The remaining notes are on the crystal's structure and ground state.", "The crystal's structure is within 0.1 Å of space group Imma.", "The crystal's relaxation began in space group Imma with 14 atoms in the primitive cell, and didn't keep that symmetry."]}, "run_times": {"this_property": ["HSE06 single point (28 atoms, 36 k-points, spin-polarised): 10 min on 16 vCPUs (AMD EPYC).", "HSE06 DFPT permittivity and Born charges with their ground state (28 atoms, 36 k-points, further k-points of its own for the field's response, spin-polarised): 15 min on 32 vCPUs (Intel Xeon).", "Together these used 11 vCPU-hours."]}}